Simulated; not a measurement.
{"formula": "Cs2AgBiBr6", "space_group": "Fm-3m", "property": "large polarons", "method": {"name": "r²SCAN+rVV10, by Fröhlich's model and Feynman's solution of it, from the band masses, the Born charges and the vibrations at Γ, with the response to a field in r²SCAN", "program": "dft", "known_error": "In our tests on six simple semiconductors and halides, the electrons' coupling lay within 20% of the value that follows from measurements in five (listed by Devreese, arXiv:cond-mat/0004497) and was half of it in CuCl (whose measured phonon we took from memory), and holes, edges of d or f bands and compounds of Pb, Bi or Po weren't tested."}, "notes": ["Spin–orbit coupling is left out. Where an edge is made of the levels of Bi or Br, other than s levels, it can change that carrier's mass severalfold, and the other values change with the mass.", "Masses are in electron masses, at the polar phonons' energy from each band edge, and α is the Fröhlich coupling. The model leaves out short-range forces, which can trap a carrier whatever its α.", "The remaining notes are on the crystal's structure and ground state.", "r²SCAN+rVV10 puts Cu's and Ag's filled d levels too high, so such a compound's gap is typically 1 to 2 eV too narrow, and can close.", "With spin–orbit coupling a gap in r²SCAN+rVV10 is usually too narrow, so it needn't be nearer the real one than the gap without."], "caution": "Some of these results are doubtful; see the notes after them.", "structure": {"cell": {"a": 11.236}, "sites": [["Cs", "8c", 0.25, 0.25, 0.25], ["Ag", "4a", 0, 0, 0], ["Bi", "4b", 0.5, 0.5, 0.5], ["Br", "24e", 0.2472, 0, 0]], "relaxed_in": "r²SCAN+rVV10", "starting_structure": "a calculated one from the Materials Project"}, "values": {"electron_frohlich_coupling": null, "electron_polaron_binding_meV": null, "electron_polaron_mass_m_e": null, "hole_frohlich_coupling": null, "hole_polaron_binding_meV": null, "hole_polaron_mass_m_e": null, "mean_longitudinal_polar_phonon_meV": null}, "ground_state": {"method": "r²SCAN+rVV10", "program": "dft", "energy_above_hull_meV_per_atom": 0, "magnetic_order": "none"}, "notes_on_the_results": {"notes": ["A vibration at Γ is too near zero to tell whether the crystal would distort. It lies at 15i cm⁻¹, and its kinetic energy is 100% Br.", "ε∞ is 4.60. What follows is for the undistorted crystal, and leaves out any vibration that stays imaginary with the long wave's own field. By the others, 1/ε∞ − 1/ε₀, as a mean over directions, is 0.129. The longitudinal polar modes that screen most lie between 8 and 23 meV. Of all this, only ε∞ counts as a value.", "Electrons, at L: the conductivity mass is 0.29, and α uses ⟨√m⟩² = 0.29. Summed over the polar modes, α is 2.20, and with a mean phonon of 15 meV the length √(ħ/2mω) is 29.6 Å. The polaron is bound by 33.5 meV, and its mass is 0.45. None of these numbers for the electrons counts as a value, since the crystal may distort.", "Holes, at X: the conductivity mass is 0.37, and α uses ⟨√m⟩² = 0.43. Summed over the polar modes, α is 2.65, and with a mean phonon of 15 meV the length √(ħ/2mω) is 24.5 Å. The polaron is bound by 40.8 meV, and its mass is 0.72. With the band's anisotropy, the coupling is taken to add to the polaron's mass as α = 3.14 would in a round band. By direction and band, the masses run from about 0.19 to 0.77 or more, so one mass stands for them only roughly. None of these numbers for the holes counts as a value, since the crystal may distort."]}, "run_times": {"this_property": ["r²SCAN+rVV10 finite-difference Γ-point phonons with their ground state (10 atoms, 4×4×4 k-mesh): 26 s on 16 vCPUs (Intel Xeon).", "r²SCAN DFPT permittivity and Born charges with their ground state (10 atoms, 4×4×4 k-mesh, further k-points of its own for the field's response): 14 s on 16 vCPUs (AMD EPYC).", "r²SCAN+rVV10 single point with band energies (10 atoms, 3×3×3 k-mesh, bands at 35 k-points): 9 s on 4 vCPUs (AMD EPYC).", "r²SCAN+rVV10 single point with band energies (10 atoms, 3×3×3 k-mesh, bands at 56 k-points): 4 s on 16 vCPUs (AMD EPYC).", "Together these used 12 vCPU-minutes."]}}